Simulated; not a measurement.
{"formula": "FeNiIrZn", "space_group": "I-4m2", "property": "Mössbauer parameters", "of": {"nucleus": "193Ir"}, "method": {"name": "r²SCAN", "program": "dft", "known_error": "These runs use the DFT code's usual PAW data, as the ground state did."}, "notes": ["The hyperfine field rests on the calculated magnetic order, leaves out its orbital and dipolar parts, which can be as large, and isn't given as a value. It has hardly been tested at this nucleus, and may be several times off.", "Spin–orbit coupling is left out, which can move the gradients at and beside Ir. In our tests it moved some heavy elements' by next to nothing, and Bi's in Bi₂Se₃ by over half.", "The gradients are those of the magnetic state, whose order, uneven filling of the orbitals or slight distortion can give a site a gradient or an asymmetry that the structure's symmetry forbids.", "The remaining notes are on the crystal's structure and ground state.", "r²SCAN puts the magnetic metals Cr, Fe and Co too low in energy beside many of their compounds, so one that has been made can seem unstable, most of all where that element is among its competing phases.", "r²SCAN can give a metal moments that are too large, or that the real one lacks, and can choose the wrong order."], "values": {"sites": {"Ir": {"isomer_shift_mm_per_s": 0.21, "quadrupole_splitting_mm_per_s": 1.22, "Vzz_1e21_V_per_m2": 7.88, "asymmetry": 0, "Vzz_axis": "along c", "contact_hyperfine_field_T": null}}}, "structure": {"cell": {"a": 3.976, "c": 6.396}, "sites": [["Fe", "2a", 0, 0, 0], ["Ni", "2c", 0, 0.5, 0.25], ["Ir", "2d", 0, 0.5, 0.75], ["Zn", "2b", 0, 0, 0.5]], "relaxed_in": "r²SCAN", "starting_structure": "a calculated one from the Alexandria database"}, "ground_state": {"method": "r²SCAN", "program": "dft", "energy_above_hull_meV_per_atom": 10, "magnetic_order": "ferromagnetic"}, "notes_on_the_results": {"notes": ["The parameters are for atoms at rest. Velocities are for the γ ray of 73 keV. The splitting has the sign of eQVzz, for the ground level's tabulated quadrupole moment Q of +751 mb (Stone, IAEA, INDC(NDS)-0833, 2021).", "At Ir the calculation gives a contact hyperfine field of −102.9 T, counted as positive along the crystal's net spin moment.", "By Löwdin's projections in the DFT code, Ir's d orbitals hold 8.38 electrons, and dxy + dx²−y² − (dxz + dyz)/2 − dz² is −0.02, with z along the axis of Vzz. These counts move charge from anions to cations, so they compare only between sites with like neighbours, and to about 0.03 electron. A positive imbalance makes Vzz more positive, but uneven p orbitals, which aren't counted, often outweigh it.", "The isomer shift is against Ir metal, from the density at the nucleus by a straight line that is fitted to the measured shifts of 7 sites. So few sites make the known error itself unsure, and five of them are complex ions, which we calculated in salts of our own choice."]}, "run_times": {"this_property": ["r²SCAN single point with electric field gradients (4 atoms, 19,200 k-points, spin-polarised): 55 s on 16 vCPUs (Intel Xeon).", "r²SCAN single point with electric field gradients on a coarser k-mesh as a check (4 atoms, 8,192 k-points, spin-polarised): 98 s on 4 vCPUs (Intel Xeon).", "r²SCAN single point (4 atoms, 17×17×17 k-mesh, spin-polarised): 4.9 min on 4 vCPUs (Intel Xeon).", "Together these used 41 vCPU-minutes."]}}